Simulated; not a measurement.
{"formula": "CsGaCr2O8", "space_group": "P-3m1", "property": "refractive index and optical absorption", "method": {"name": "r²SCAN by independent particles, moved to HSE06's gap, without excitons, local fields, phonons or spin–orbit coupling", "program": "dft", "known_error": "In our tests on 54 crystals with direct gaps over 1.2 eV, it missed the refractive index measured below the gap by 3% on average, while Abbe numbers were about a quarter too high, and absorption near the edge was often only half the measured."}, "notes": ["The chromate ion also absorbs light below this gap, by an excitation within the ion, so the gap is no edge of absorption. The onsets and the Abbe number are then too high, and the index too low.", "The onsets share the error of HSE06's gap. We have no test on chromates, and in our tests on 35 oxides of other early transition metals with wide gaps, HSE06 lay 1.0 eV above the measured edge of absorption on average.", "The remaining notes are on the crystal's structure and ground state.", "In a chromate or an alkali metal's vanadate, the gap in r²SCAN can be too wide, as four were by 15 to 23% in our tests."], "caution": "The crystal's structure or ground state is in some doubt; see the notes after the results.", "values": {"refractive_index_at_long_wavelengths": 1.94, "electronic_permittivity": 3.77, "refractive_index_at_589_nm": 2.02, "birefringence_at_long_wavelengths": 0.012, "birefringence_at_589_nm": 0.008, "abbe_number": 16, "onset_of_direct_absorption_at_1_per_μm_eV": 4.04, "onset_above_band_gap_eV": 0.17, "onset_of_direct_absorption_at_10_per_μm_eV": 4.16, "direct_absorption_at_589_nm_per_μm": 0, "efficiency_of_an_ideal_solar_cell_0.5_μm_thick_by_direct_absorption_percent": 0.0}, "structure": {"cell": {"a": 5.42, "c": 8.063}, "sites": [["Cs", "1a", 0, 0, 0], ["Ga", "1b", 0, 0, 0.5], ["Cr", "2d", "1/3", "2/3", 0.2923], ["O", "2d", "1/3", "2/3", 0.0939], ["O", "6i", 0.1664, 0.8336, 0.3558]], "relaxed_in": "r²SCAN", "starting_structure": "a guess, made by putting other elements into a known structure and scaling its cell"}, "ground_state": {"method": "r²SCAN", "program": "dft", "energy_above_hull_meV_per_atom": 8, "magnetic_order": "none"}, "notes_on_the_results": {"notes": ["Every transition is moved up by 1.08 eV, which makes the least direct gap 3.93 eV, as in HSE06. The band gap in HSE06 is 3.87 eV, and without phonons nothing is absorbed between the two.", "The transition across r²SCAN's least direct gap, at Γ, is forbidden or nearly so: its Kane energy 2|p|²/m is under 0.01 eV. The first transition at that point whose mean Kane energy is 1 eV or more lies 0.38 eV higher.", "The polarisations' onsets lie close together: their spread, from where one reaches 1 per μm to where all do, is 0.06 eV.", "Up to 11 eV, the mean ε₂, smoothed by 0.1 eV, has 5 peaks, of which the lowest in energy and the most prominent are 4.9 at 4.3 eV, 6.2 at 6.8 eV, 4.6 at 7.7 eV and 3.4 at 9.7 eV.", "The remaining notes are on the crystal's structure and ground state.", "The crystal's relaxation moved far from the starting structure.", "The crystal lies 8 meV per atom above another structure of this formula, one from Alexandria in space group P-3."]}, "run_times": {"this_property": ["HSE06 single point with band energies (12 atoms, 75 k-points, bands at 5 k-points): 30 s on 16 vCPUs (Intel Xeon).", "r²SCAN single point with independent-particle optics (12 atoms, 100 k-points, 101 bands, k·p interpolation between the k-points): 67 s on 4 vCPUs (Intel Xeon).", "r²SCAN single point with independent-particle optics (12 atoms, 100 k-points, 1 k-point for the optics, 31 empty bands): 18 s on 4 vCPUs (Intel Xeon).", "Together these used 14 vCPU-minutes."]}}